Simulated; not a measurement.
{"formula": "BaRu2O6", "space_group": "P-31m", "property": "refractive index and optical absorption", "method": {"name": "r²SCAN by independent particles, moved to HSE06's gap, without excitons, local fields, phonons or spin–orbit coupling", "program": "dft", "known_error": "We have no test on magnets, and in our tests on 54 other crystals with direct gaps over 1.2 eV, it missed the refractive index measured below the gap by 3% on average."}, "notes": ["The onsets share the error of HSE06's gap. In our one test on a magnet of a 4d or 5d metal HSE06's gap was about 2 eV wider than the measured one, and in 44 magnetic insulators of 3d metals it missed by 0.7 eV on average.", "Coordinates of k are in the reciprocal axes of the conventional cell.", "The remaining notes are on the crystal's structure and ground state.", "r²SCAN can choose the wrong magnetic order, or give one to a crystal that really has none."], "caution": "Some of these results are doubtful; see the notes after them.", "structure": {"cell": {"a": 5.248, "c": 5.636}, "sites": [["Ba", "1a", 0, 0, 0], ["Ru", "2d", "1/3", "2/3", 0.5], ["O", "6k", 0.385, 0, 0.3123]], "relaxed_in": "r²SCAN", "starting_structure": "a calculated one from the Open Quantum Materials Database"}, "values": {"refractive_index_at_long_wavelengths": 2.5, "electronic_permittivity": 6.25, "refractive_index_at_589_nm": 2.88, "refractive_index_at_589_nm_by_polarisation": {"across c": 3.11, "along c": 2.38}, "birefringence_at_long_wavelengths": 0.468, "birefringence_at_589_nm": 0.731, "abbe_number": null, "onset_of_direct_absorption_at_1_per_μm_eV": 2.36, "onset_above_band_gap_eV": 0.17, "onset_of_direct_absorption_at_10_per_μm_eV": 2.74, "direct_absorption_at_589_nm_per_μm": 0, "efficiency_of_an_ideal_solar_cell_0.5_μm_thick_by_direct_absorption_percent": 13.7}, "ground_state": {"method": "r²SCAN", "program": "dft", "energy_above_hull_meV_per_atom": 0, "magnetic_order": "antiferromagnetic"}, "notes_on_the_results": {"notes": ["Every transition is moved up by 1.29 eV, which makes the least direct gap 2.28 eV, as in HSE06. The band gap in HSE06 is 2.19 eV, and without phonons nothing is absorbed between the two.", "The transition across r²SCAN's least direct gap, at a point near k = (0.34, 0.33, 0), is weak: its Kane energy 2|p|²/m is 0.02 eV, as a mean over polarisations (0.00 across c and 0.07 along c). No transition at that point up to 3.0 eV higher has a mean Kane energy of 1 eV.", "Some polarisation reaches 1 per μm at 2.29 eV, and at 2.63 eV all of them do, a spread of 0.34 eV. By axis, it is first reached at 2.63 eV across c and 2.29 eV along c.", "Up to 9 eV, the mean ε₂, smoothed, has peaks of 18 at 3.0 eV, 5.3 at 4.8 eV, 5.9 at 6.9 eV and 8.1 at 8.0 eV.", "The mean index rises by 0.6137 from 656 to 486 nm, for an Abbe number of 3.1, which doesn't count, since the crystal absorbs at or near those wavelengths.", "Sunlight (AM1.5G) offers 10.7 mA/cm² above the band gap of 2.19 eV, of which a film 500 nm thick on a mirror, with no reflection at its front, absorbs 7.9. With only the radiative loss of a perfect absorber with that gap, a film's efficiency would be 13.7%. That is as uncertain as the absorption near the edge.", "The shift exceeds the gap that it corrects, so the strength of the absorption near the edge is uncertain. Where that absorption is strong, the index is uncertain too, even at long wavelengths. In a magnet one shift for all transitions is crude, and those within an ion's own shell, which colour many such crystals, are missing.", "The remaining notes are on the crystal's structure and ground state.", "Without a U, the gap in r²SCAN of a compound with moments on an open d shell can be several times too narrow.", "The ground state leaves out spin–orbit coupling, which is strong on Ru, and can change or remove the moments, and with them the order and any gap."]}, "run_times": {"this_property": ["HSE06 single point with band energies (9 atoms, 4×4×4 k-mesh, bands at 4 k-points, spin-polarised): 58 s on 16 vCPUs (AMD EPYC).", "r²SCAN single point with independent-particle optics, 2 runs (9 atoms, 300 k-points, spin-polarised): 57 s (1 k-point for the optics, 28 empty bands) and 5.8 min (44 empty bands) on 16 vCPUs (AMD EPYC).", "Together these used 2.1 vCPU-hours."]}}